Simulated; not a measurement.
{"formula": "TaNi4Pd", "space_group": "F-43m", "property": "magnetic ordering temperature, exchange couplings and magnons", "method": {"name": "r²SCAN linear response, with a classical Monte Carlo", "program": "The DFT code and UppASD 6.0.2"}, "notes": ["The spins are turned slightly, with all the electrons free to relax, and the energy is mapped on E = −Σ J e·e over pairs of unit vectors, so a positive J favours parallel spins.", "The Curie–Weiss temperature is much rougher than an ordering temperature, and can have the wrong sign where couplings compete.", "A coupling's neighbours are the number of such pairs that an atom of its first site has, on average.", "The values leave out spin–orbit coupling."], "caution": "Some of these results are doubtful; see the notes after them.", "values": {"curie_temperature_K": 46, "mean_field_temperature_K": 77, "curie_weiss_temperature_K": 77, "model_keeps_the_order": true, "magnon_bandwidth_meV": 306, "mean_spins_with_what_they_induce_μB": {"Ni": 0.19}, "chief_couplings": [{"pair": "Ni–Ni", "distance_Å": 2.34, "neighbours": 3, "J_meV": 4.08}, {"pair": "Ni–Ni", "distance_Å": 2.34, "neighbours": 3, "J_meV": 2.56}, {"pair": "Ni–Ni", "distance_Å": 4.05, "neighbours": 12, "J_meV": 0.25}, {"pair": "Ni–Ni", "distance_Å": 4.68, "neighbours": 6, "J_meV": -0.11}, {"pair": "Ni–Ni", "distance_Å": 4.68, "neighbours": 6, "J_meV": 0.05}, {"pair": "Ni–Ni", "distance_Å": 5.23, "neighbours": 6, "J_meV": -0.36}, {"pair": "Ni–Ni", "distance_Å": 5.23, "neighbours": 6, "J_meV": -0.19}, {"pair": "Ni–Ni", "distance_Å": 6.19, "neighbours": 12, "J_meV": 0.14}, {"pair": "Ni–Ni", "distance_Å": 6.19, "neighbours": 12, "J_meV": 0.04}, {"pair": "Ni–Ni", "distance_Å": 7.02, "neighbours": 6, "J_meV": -0.32}, {"pair": "Ni–Ni", "distance_Å": 7.02, "neighbours": 12, "J_meV": 0.01}]}, "structure": {"cell": {"a": 6.616}, "sites": [["Ta", "4a", 0, 0, 0], ["Ni", "16e", 0.6247, 0.6247, 0.6247], ["Pd", "4c", 0.25, 0.25, 0.25]], "relaxed_in": "r²SCAN", "starting_structure": "a calculated one from the Alexandria database"}, "ground_state": {"method": "r²SCAN", "program": "dft", "energy_above_hull_meV_per_atom": 0, "magnetic_order": "ferromagnetic", "kind_of_order_is_decided_in_this_method": false}, "notes_on_the_results": {"notes": ["No d or f shell in it has a moment of over 0.25 μB, so the model takes the atoms with the largest moments for its spins. Such moments needn't act as rigid spins, so its temperatures may be far off.", "In this calculation it is a metal.", "All of one atom's couplings add up to: Ni +20.0 meV. The model fades them out between 12 and 24 Å, and each sum is of the faded ones, though the chief couplings are given whole.", "In the model this order is stable against every small turn, so no spiral, canting or other order lies lower.", "Moments this small change their size as they turn, which the model leaves out, so the temperatures may be wrong by a factor of two or more. Couplings that oppose this order cancel 35% of those that favour it. The Monte Carlo's figure is sensitive to errors in that share.", "The magnons are from linear spin-wave theory without anisotropy, and the stiffness D of ħω = Dq² is 307 meV Å². That is an exchange stiffness A of 1.3 pJ/m. But the long waves depend too much on distant couplings for that to be given as a value. The higher magnons would be broadened by the electrons' spin flips. The model holds these small moments at a fixed size, so its magnons may be far off.", "The response is on a k-mesh of 1,331 points, with a smearing of 0.1 eV.", "A metal's distant couplings converge slowly. In our test on 142 metals of up to 16 atoms, by the force theorem, a k-mesh 1.5 times as fine, with the couplings faded out by 36 Å, changed the mean-field temperature by a median 1%. It changed those stiffnesses and magnon speeds that we would give as values by a median 3%, and one in ten by over 14%, and it reversed the order's stability against small turns in 9 of the metals.", "The remaining notes are on the crystal's structure and ground state.", "The magnetic order is undecided, since the lowest states are too close to rank with confidence. DFT often gives a metal weak moments that the real one lacks, so this one's may not be real."]}, "run_times": {"this_property": ["r²SCAN single point (6 atoms, 6×6×6 k-mesh, spin-polarised, light settings): 7 s on 4 vCPUs (AMD EPYC).", "r²SCAN single point with exchange couplings (6 atoms, 11×11×11 k-mesh, spin-polarised): 4.3 min on 8 vCPUs (AMD EPYC).", "UppASD, classical Heisenberg Monte Carlo temperature scan with the model's ground state and spin waves (4 spins and 6,464 couplings per cell, supercells of some thousands of spins): 8.3 min on 4 vCPUs (Intel Xeon).", "Together these used 68 vCPU-minutes."]}}